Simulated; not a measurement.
{"formula": "Sc5Zr5Bi6", "space_group": "Amm2", "property": "Bader charges", "method": {"name": "r²SCAN, with Bader's analysis of the density", "program": "our DFT code", "known_error": "In our tests on over 100 crystals, our DFT code's and VASP's mean charges of an element differed by 0.01 e in the median, and by about 0.3 e at most, in perchlorates, where our DFT code's match a calculation with all the electrons."}, "notes": ["Sites are numbered by element in the order of the structure's list, and are given only where an element's atoms differ by 0.05 e or more.", "A Bader charge is not an oxidation state: in a salt it's usually smaller, and in an alloy it also counts how the atoms share the space.", "Our own script averages the atoms' charges, and gives any maximum of the density on a bond between two like atoms of a non-metal or metalloid to those atoms.", "Electrons between the atoms, as in an electride, count as an atom's unless the density has a maximum there.", "The values leave out spin–orbit coupling."], "structure": {"cell": {"a": 5.915, "b": 15.058, "c": 8.701}, "sites": [["Sc", "2a", 0, 0, 0], ["Sc", "4d", 0, 0.1279, 0.3873], ["Sc", "4e", 0.5, 0.1292, 0.1317], ["Zr", "2b", 0.5, 0, 0.5224], ["Zr", "8f", 0.2505, 0.166, 0.7575], ["Bi", "2a", 0, 0, 0.6405], ["Bi", "2b", 0.5, 0, 0.8822], ["Bi", "4d", 0, 0.19, 0.0685], ["Bi", "4e", 0.5, 0.1915, 0.4485]], "relaxed_in": "r²SCAN", "starting_structure": "a calculated one from the Alexandria database"}, "values": {"mean_charges_e": {"Sc": 1.33, "Zr": 0.85, "Bi": -1.81}, "charges_of_unlike_sites_e": {"Bi1": -1.81, "Bi2": -1.82, "Bi3": -1.84, "Bi4": -1.79}, "mean_basin_volumes_Å3": {"Sc": 14.9, "Zr": 19.3, "Bi": 36.1}}, "ground_state": {"method": "r²SCAN", "program": "our DFT code", "energy_above_hull_meV_per_atom": 35, "magnetic_order": "none"}, "run_times": {"this_property": ["Our DFT code, r²SCAN single point with Bader charges (16 atoms, 252 k-points): 36 s on 16 vCPUs (Intel Xeon)."]}}